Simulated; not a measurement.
{"formula": "La6Co2Ru", "space_group": "C2/m", "property": "optical response and colour of a metal", "method": {"name": "r²SCAN", "program": "dft", "known_error": "In our tests on 21 metals, its reflectance near 633 nm missed the measured one by 4 percentage points in the median, but by 19 to 28 in copper, TiN and AuAl₂, and in an earlier test by 38 in VN."}, "notes": ["The spectrum is that of independent particles, without local fields or spin–orbit coupling. The free electrons' damping isn't calculated, but taken as 0.1 eV. The transitions between bands are smeared by 0.1 eV, and their lifetimes, which would smooth peaks and dips, are left out.", "A reflectance is a flat surface's at normal incidence, and the colour is that of its mirror reflection in daylight. They and ε are means over polarisations. The film is free-standing and has that mean ε, and the sunlight is AM1.5G. The sphere is far smaller than the wavelength, and a value for a range is a mean over photon energy.", "r²SCAN misplaces the f levels of La, so the transitions from or to them are unreliable.", "The lowest plasmon is taken as the first energy at which ε₁ rises through zero with an ε₂ under 2, or under 5 if that zero is sharp. The strongest peak of energy loss can lie far higher. Over 8 eV ε₁ often grazes zero, so the plasmon can be many eV wide, and another zero could have counted. Its energy hasn't been tested against measurement.", "The remaining notes are on the crystal's structure and ground state.", "r²SCAN puts the magnetic metals Cr, Fe and Co too low in energy beside many of their compounds, so one that has been made can seem unstable, most of all where that element is among its competing phases."], "caution": "The crystal's structure or ground state is in some doubt; see the notes after the results.", "structure": {"cell": {"a": 13.879, "b": 3.97, "c": 9.547, "beta": 84.99}, "sites": [["La", "4i", 0.0767, 0, 0.7147], ["La", "4i", 0.3269, 0, 0.6159], ["La", "4i", 0.3606, 0, 0.9755], ["Co", "4i", 0.2829, 0, 0.2986], ["Ru", "2a", 0, 0, 0]], "relaxed_in": "r²SCAN", "starting_structure": "a calculated one from the Alexandria database"}, "values": {"unscreened_plasma_energy_of_free_electrons_eV": 2.33, "least_unscreened_plasma_energy_over_polarisations_eV": 2.07, "polarisation_of_plasmon_and_onset": "in the direction in which the crystal conducts best", "lowest_plasmon_eV": 10.83, "interband_onset_eV": null, "reflectance_percent": {"450 nm": 58, "550 nm": 57, "633 nm": 56, "650 nm": 56}, "permittivity_at_633_nm": {"ε1": 2.1, "ε2": 25}, "interband_ε2": {"0.5 eV": 60, "0.75 eV": 46, "1 eV": 34, "1.25 eV": 30, "1.5 eV": 28, "2 eV": 25, "3 eV": 17, "5 eV": 5.8}, "colour_CIELAB": {"L*": 80, "a*": 0, "b*": -1, "C*": 1}, "sunlight_absorbed_by_an_opaque_piece_percent": 42, "daylight_through_a_10_nm_film_percent": 18, "width_of_hyperbolic_range_eV": 0.0, "absorption_of_a_small_sphere_in_water_um2_per_um3": {"400 to 700 nm": 12, "700 to 1350 nm": 4.5}, "mean_interband_ε2_from_800_to_2500_nm": 38}, "ground_state": {"method": "r²SCAN", "program": "dft", "energy_above_hull_meV_per_atom": 119, "magnetic_order": "none"}, "notes_on_the_results": {"notes": ["The free electrons' plasma energy is 2.33 eV (2.5 along b, 2.4 at 34° from a and 2.1 at 29° from c). The plasmon is given for light polarised in the direction in which the crystal conducts best. That polarisation's ε₁ first rises through zero at 0.29 eV, but with an ε₂ of 121 that is too damped to count as a plasmon. The lowest zero that is sharp, or has little loss, is the plasmon at 10.83 eV.", "For light polarised in the direction in which the crystal conducts best, the ε₂ of the transitions between bands is already over 1 at 0.3 eV, the lowest energy that is looked at, so no onset is given. A clear window, in which it stays under 1 just above the plasmon, is looked for only where the plasmon lies under 5 eV.", "At 633 nm, by axis, ε is −2.5 + 30i along b, 3.7 + 25i at 25° from c and 5.1 + 21i at 20° from a. Depending on the polarisation, the reflectance runs from 50 to 61%, a contrast of 11 points.", "The absorption of a small sphere of it in water has no strong, clear peak between 0.5 and 5 eV, but rises to 88 μm² per μm³ by 5 eV. The sphere's plasmon needs ε₁ near −3.5 and a small ε₂.", "From 1.77 eV to 2.58 eV, ε₁ is negative for one polarisation and positive for another, and that is the widest of several such stretches. But to count as hyperbolic it has to be larger in size than ε₂ in both, and no such range is 0.05 eV wide. Within that stretch it comes nearest at 2.23 eV, where ε is −5.9 + 25i along b and 4.9 + 21i at 27° from a.", "The remaining notes are on the crystal's structure and ground state.", "The crystal's relaxation moved far from the starting structure."]}, "run_times": {"this_property": ["r²SCAN single point with independent-particle optics (9 atoms, 240 k-points, 218 bands, k·p interpolation between the k-points): 4.5 min on 4 vCPUs (AMD EPYC)."]}}